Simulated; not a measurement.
{"series": "Core levels of the products of the adsorption of the compounds SiX4 on bare Rh(111)", "what_changes": "the ligands", "about": "These values are gathered from the members' own records, and the series may have further members that aren't given here. A pair of members is compared in the methods that have both. The methods disagree on it if two put it in opposite orders, each by more than any stated margin, and it's otherwise too close to tell if one is within that margin. Signs are counted likewise. A percentage is null where the mean size is within the margin. Agreement between methods doesn't show that they're right.", "quantities": [{"quantity": "Si 2p3/2 binding energy from the Fermi level, in eV", "methods_and_checks": ["Plane-wave PAW DFT in VASP 6.6.1, as the difference of total energies with and without a core hole, corrected on a surface for the hole's periodic images. Each functional takes the same structure, which r²SCAN+rVV10 in our DFT code relaxed, mostly from a learned potential's proposal. Each element's binding energies are tied to one measured line, so the functionals' agreement on their size shows little, and it's their changes between members that test them. The runs have a frozen core, and on our test molecules r²SCAN's 2p shifts of Al, Si, P and S were on average 6 to 7% larger than all-electron PySCF's, by up to 0.6 eV, and some metals' were off by as large a share or more. A small shift whose initial- and final-state parts nearly cancel can be off by a larger one. A member with unlike atoms of an element gives the sort that its note names. Unless the quantity names an element, that atom can be of another element from one member to the next, as the one that binds comes first. Outside metals each face has its own zero, its vacuum level, so a change of binding energy between faces includes that of their potentials, and spectra wouldn't show it as it stands. Members can differ in their site and coverage, and their own records have the known errors."], "members": [{"member": "SiH4", "note": "2p3/2 of Si in SiH, bonded to H, and to 3 Rh of the surface; its sort is unchecked against measurements", "r²SCAN": 99.09, "RPBE": 99.17, "PBEsol": 99.27}, {"member": "SiCl4", "note": "2p3/2 of Si in Cl3Si, bonded to 3 Cl, and to Rh of the surface; its sort is unchecked against measurements", "r²SCAN": 101.45, "RPBE": 101.37, "PBEsol": 101.38}, {"member": "SiBr4", "note": "2p3/2 of Si in BrSi, bonded to Br, and to 3 Rh of the surface; its sort is unchecked against measurements", "r²SCAN": 99.66, "RPBE": 99.7, "PBEsol": 99.82}, {"member": "SiI4", "note": "2p3/2 of Si in ISi, bonded to I, and to 3 Rh of the surface; its sort is unchecked against measurements", "r²SCAN": 99.37, "RPBE": 99.43, "PBEsol": 99.57}], "agreement": {"margin": 0.1, "all methods": {"on_each_member's_sign": {"agree": 4, "disagree": 0}, "on_each_pair's_order": {"agree": 6, "disagree": 0}}, "RPBE against r²SCAN": {"on_each_member's_sign": {"agree": 4, "disagree": 0}, "on_each_pair's_order": {"agree": 6, "disagree": 0}, "mean_difference": 0.025, "mean_absolute_difference_as_percent_of_the_mean_size": 0.1, "mean_absolute_difference_in_changes_between_members_as_percent_of_their_mean_size": 6.8}, "PBEsol against r²SCAN": {"on_each_member's_sign": {"agree": 4, "disagree": 0}, "on_each_pair's_order": {"agree": 6, "disagree": 0}, "mean_difference": 0.117, "mean_absolute_difference_as_percent_of_the_mean_size": 0.2, "mean_absolute_difference_in_changes_between_members_as_percent_of_their_mean_size": 11.3}}}, {"quantity": "shift of the named atom's line from the free molecule's, in eV", "methods_and_checks": ["Plane-wave PAW DFT in VASP 6.6.1, as the difference of total energies with and without a core hole, corrected on a surface for the hole's periodic images. Each functional takes the same structure, which r²SCAN+rVV10 in our DFT code relaxed, mostly from a learned potential's proposal. Each element's binding energies are tied to one measured line, so the functionals' agreement on their size shows little, and it's their changes between members that test them. The runs have a frozen core, and on our test molecules r²SCAN's 2p shifts of Al, Si, P and S were on average 6 to 7% larger than all-electron PySCF's, by up to 0.6 eV, and some metals' were off by as large a share or more. A small shift whose initial- and final-state parts nearly cancel can be off by a larger one. A member with unlike atoms of an element gives the sort that its note names. Unless the quantity names an element, that atom can be of another element from one member to the next, as the one that binds comes first. Outside metals each face has its own zero, its vacuum level, so a change of binding energy between faces includes that of their potentials, and spectra wouldn't show it as it stands. Members can differ in their site and coverage, and their own records have the known errors."], "members": [{"member": "SiH4", "note": "2p3/2 of Si in SiH, bonded to H, and to 3 Rh of the surface; counted from free SiH4's Si bonded to 4 H; its sort is unchecked against measurements", "r²SCAN": -2.87, "RPBE": -2.96, "PBEsol": -2.54}, {"member": "SiCl4", "note": "2p3/2 of Si in Cl3Si, bonded to 3 Cl, and to Rh of the surface; counted from free SiCl4's Si bonded to 4 Cl; its sort is unchecked against measurements", "r²SCAN": -3.62, "RPBE": -3.58, "PBEsol": -3.32}, {"member": "SiBr4", "note": "2p3/2 of Si in BrSi, bonded to Br, and to 3 Rh of the surface; counted from free SiBr4's Si bonded to 4 Br; its sort is unchecked against measurements", "r²SCAN": -4.85, "RPBE": -4.66, "PBEsol": -4.37}, {"member": "SiI4", "note": "2p3/2 of Si in ISi, bonded to I, and to 3 Rh of the surface; counted from free SiI4's Si bonded to 4 I; its sort is unchecked against measurements", "r²SCAN": -4.28, "RPBE": -4.11, "PBEsol": -3.86}], "agreement": {"margin": 0.1, "all methods": {"on_each_member's_sign": {"agree": 4, "disagree": 0}, "on_each_pair's_order": {"agree": 6, "disagree": 0}}, "RPBE against r²SCAN": {"on_each_member's_sign": {"agree": 4, "disagree": 0}, "on_each_pair's_order": {"agree": 6, "disagree": 0}, "mean_difference": 0.0775, "mean_absolute_difference_as_percent_of_the_mean_size": 3.1, "mean_absolute_difference_in_changes_between_members_as_percent_of_their_mean_size": 14.7}, "PBEsol against r²SCAN": {"on_each_member's_sign": {"agree": 4, "disagree": 0}, "on_each_pair's_order": {"agree": 6, "disagree": 0}, "mean_difference": 0.383, "mean_absolute_difference_as_percent_of_the_mean_size": 9.8, "mean_absolute_difference_in_changes_between_members_as_percent_of_their_mean_size": 9.5}}}, {"quantity": "shift from the substrate's own line, of a surface atom that the species has changed, in eV", "methods_and_checks": ["Plane-wave PAW DFT in VASP 6.6.1, as the difference of total energies with and without a core hole, corrected on a surface for the hole's periodic images. Each functional takes the same structure, which r²SCAN+rVV10 in our DFT code relaxed, mostly from a learned potential's proposal. Each element's binding energies are tied to one measured line, so the functionals' agreement on their size shows little, and it's their changes between members that test them. The runs have a frozen core, and on our test molecules r²SCAN's 2p shifts of Al, Si, P and S were on average 6 to 7% larger than all-electron PySCF's, by up to 0.6 eV, and some metals' were off by as large a share or more. A small shift whose initial- and final-state parts nearly cancel can be off by a larger one. A member with unlike atoms of an element gives the sort that its note names. Unless the quantity names an element, that atom can be of another element from one member to the next, as the one that binds comes first. Outside metals each face has its own zero, its vacuum level, so a change of binding energy between faces includes that of their potentials, and spectra wouldn't show it as it stands. Members can differ in their site and coverage, and their own records have the known errors."], "members": [{"member": "SiH4", "note": "3d5/2 of surface Rh bonded to H and 9 Rh, and to Si of the species; its sort is unchecked against measurements", "r²SCAN": -0.15, "RPBE": -0.18, "PBEsol": -0.21}, {"member": "SiCl4", "note": "3d5/2 of surface Rh bonded to 9 Rh, and to Si of the species; its sort is unchecked against measurements", "r²SCAN": 0.01, "RPBE": -0.04, "PBEsol": -0.08}, {"member": "SiBr4", "note": "3d5/2 of surface Rh bonded to 9 Rh, and to Si of the species; its sort is unchecked against measurements", "r²SCAN": -0.25, "RPBE": -0.27, "PBEsol": -0.3}, {"member": "SiI4", "note": "3d5/2 of surface Rh bonded to 9 Rh, and to Si of the species; its sort is unchecked against measurements", "r²SCAN": -0.32, "RPBE": -0.33, "PBEsol": -0.35}], "agreement": {"margin": 0.1, "all methods": {"on_each_member's_sign": {"agree": 3, "disagree": 0, "too_close_to_tell": 1}, "on_each_pair's_order": {"agree": 4, "disagree": 0, "too_close_to_tell": 2}}, "RPBE against r²SCAN": {"on_each_member's_sign": {"agree": 3, "disagree": 0, "too_close_to_tell": 1}, "on_each_pair's_order": {"agree": 4, "disagree": 0, "too_close_to_tell": 2}, "mean_difference": -0.0275, "mean_absolute_difference_as_percent_of_the_mean_size": 15.1, "mean_absolute_difference_in_changes_between_members_as_percent_of_their_mean_size": 11.9}, "PBEsol against r²SCAN": {"on_each_member's_sign": {"agree": 3, "disagree": 0, "too_close_to_tell": 1}, "on_each_pair's_order": {"agree": 4, "disagree": 0, "too_close_to_tell": 2}, "mean_difference": -0.0575, "mean_absolute_difference_as_percent_of_the_mean_size": 31.5, "mean_absolute_difference_in_changes_between_members_as_percent_of_their_mean_size": 17.4}}}]}